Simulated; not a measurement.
{"formula": "Mo2O4(PO4)", "space_group": "P2_12_12_1", "property": "magnetic moments under pressure", "method": {"name": "r²SCAN+U (U = 2.7 eV on Mo), from cells of slightly less and more volume with the shape and atoms relaxed, at 0 K", "program": "dft", "known_error": "In our tests of r²SCAN on three strongly magnetic metals, the net moment's fall with pressure was within 12% of the measured one in two of them, but three times too small in YFe₂, and in 29 crystals whose d ln m/d ln V was 1 or more, another meta-GGA found no magnetic order in half, and typically differed by a factor of two in the rest."}, "notes": ["The remaining notes are on the crystal's structure and ground state.", "r²SCAN+U can choose the wrong magnetic order, or give one to a crystal that really has none.", "A U can give moments to a compound with one d electron that really has none, as it does the metal SrVO₃, and VO₂, whose ions really pair."], "caution": "The crystal's structure or ground state is in some doubt; see the notes after the results.", "structure": {"cell": {"a": 5.272, "b": 6.573, "c": 17.362}, "sites": [["Mo", "4a", 0.2391, 0.0903, 0.0444], ["Mo", "4a", 0.2423, 0.7441, 0.8733], ["P", "4a", 0.2278, 0.4519, 0.1882], ["O", "4a", 0.0227, 0.8951, 0.099], ["O", "4a", 0.0308, 0.5557, 0.9146], ["O", "4a", 0.0351, 0.0476, 0.3195], ["O", "4a", 0.0463, 0.7251, 0.4937], ["O", "4a", 0.0646, 0.4009, 0.6634], ["O", "4a", 0.2281, 0.6057, 0.7723], ["O", "4a", 0.2402, 0.2585, 0.1388], ["O", "4a", 0.244, 0.9083, 0.9589]], "relaxed_in": "r²SCAN+U (U = 2.7 eV on Mo)", "starting_structure": "a calculated one from the Materials Project"}, "values": {"log_moment_slope_with_log_volume": null, "hydrostatic_bulk_modulus_GPa": null}, "ground_state": {"method": "r²SCAN+U", "program": "dft", "energy_above_hull_meV_per_atom": 22, "magnetic_order": "ferromagnetic", "kind_of_order_is_decided_in_this_method": false}, "notes_on_the_results": {"notes": ["Under pressure the structure rearranges, with atoms moving by up to 0.14 Å, so the numbers that follow may be far off, and don't count as results. With 2% less and more volume (steps of 0.02 in ln V), and the shape and atoms relaxed, in the same magnetic order, the pressure changes by +1.39 and −1.02 GPa, which is a bulk modulus of 60.1 GPa. Each 1% of volume changes a by 0.46%, b by 0.31% and c by 0.22%. The integral of the spin density's size, which is 0.17 μB per atom, changes by −0.57% when squeezed and by −0.08% when stretched. Those make no single slope, as where the spin state changes. The squeezed side alone gives a d ln m/d ln V of 0.28 and the stretched side −0.04, and neither counts as a result.", "The remaining notes are on the crystal's structure and ground state.", "The crystal's relaxation began in space group P2_1 with 44 atoms in the primitive cell, and ended within 0.03 Å of the higher symmetry of space group P2_12_12_1.", "The magnetic order is undecided, since the lowest states are too close to rank with confidence.", "The ground state's Fermi level lies about 1.1 eV above a gap of about 0.4 eV, with 4 electrons between them for every 44 atoms.", "The crystal comes out as a metal with its U, which suits insulators: a U favours moments, and an order of charges or orbitals that would open a gap can be missed."]}, "run_times": {"this_property": ["r²SCAN+U relaxation in a fixed cell, 9 runs (44 atoms, 144 k-points, spin-polarised): from 6.5 min (6 steps) to 22 min (9 steps) on 16 vCPUs, summing to 2.3 h."]}}